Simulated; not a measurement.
{"formula": "CsTiP2O7", "space_group": "P2_1/c", "property": "effective masses", "method": {"name": "r²SCAN+U without spin–orbit coupling or phonons, as the bare bands' conductivity masses, averaged over each edge's carriers at 300 K", "program": "The DFT code and BoltzTraP2 26.3.1"}, "notes": ["A carrier's mass is the harmonic mean over directions.", "The distance to the next band is the least at one k-point, among the states within 0.1 eV of the edge.", "A density-of-states mass is that of one band with both spins which would hold as many carriers.", "The moments are held in their order, which a real crystal may have lost at 300 K. Another order, even of nearly the same energy, can halve or double a heavy mass.", "Values are capped at 50 mₑ. A heavier mass is only rough, and the interpolation's noise can make it far too light.", "These masses can depend strongly on the U, and with the same U two codes differed by a quarter in one of our tests. Real carriers in such a crystal may hop as small polarons, which are left out.", "Coordinates of k are in the reciprocal axes of the conventional cell.", "The remaining notes are on the crystal's structure and ground state.", "r²SCAN+U can choose the wrong magnetic order, or give one to a crystal that really has none.", "A U can give moments to a compound with one d electron that really has none, as it does the metal SrVO₃, and VO₂, whose ions really pair."], "caution": "Some of these results are doubtful; see the notes after them.", "structure": {"cell": {"a": 7.774, "b": 10.297, "c": 8.375, "beta": 104.73}, "sites": [["Cs", "4e", 0.1976, 0.1982, 0.0455], ["Ti", "4e", 0.2393, 0.6016, 0.2586], ["P", "4e", 0.1316, 0.5955, 0.8311], ["P", "4e", 0.4267, 0.6293, 0.6822], ["O", "4e", 0.0057, 0.0016, 0.7654], ["O", "4e", 0.0912, 0.7337, 0.7685], ["O", "4e", 0.1573, 0.5852, 0.0157], ["O", "4e", 0.3194, 0.5539, 0.797], ["O", "4e", 0.3215, 0.6036, 0.5054], ["O", "4e", 0.3896, 0.0699, 0.7747], ["O", "4e", 0.4357, 0.7276, 0.2277]], "relaxed_in": "r²SCAN+U (U = 1.4 eV on Ti)", "starting_structure": "a measured one from the Crystallography Open Database"}, "values": {"electron_mass_mₑ": 9.4, "electron_masses_by_direction_mₑ": {"at 4° from the normal to the ab plane": 5.5, "along b": 11, "at 4° from a": 22}, "electron_density_of_states_mass_mₑ": 4.8, "effective_density_of_conduction_states_at_300_K_per_cm3": 2.6e+20, "conduction_bottom_at": "zone-boundary point k = (0.5, 0, 0)", "distance_to_the_next_conduction_band_of_its_spin_eV": 0.0, "distance_to_the_conduction_bottom_of_the_other_spin_eV": 0.66, "hole_mass_mₑ": 21, "hole_masses_by_direction_mₑ": {"along b": 7.6, "at 5° from a": "over 50", "at 5° from the normal to the ab plane": "over 50"}, "hole_density_of_states_mass_mₑ": 13, "effective_density_of_valence_states_at_300_K_per_cm3": 1.2e+21, "valence_top_at": "zone-boundary point k = (0.5, 0, 0)", "distance_to_the_next_valence_band_of_its_spin_eV": 0.0, "distance_to_the_valence_top_of_the_other_spin_eV": 2.48}, "ground_state": {"method": "r²SCAN+U", "program": "dft", "energy_above_hull_meV_per_atom": 0, "magnetic_order": "ferromagnetic", "kind_of_order_is_decided_in_this_method": false}, "notes_on_the_results": {"notes": ["Holes, whose edge lies at the zone-boundary point k = (0.5, 0, 0): 7.61 mₑ along b, 120 at 5° from a and 310 at 5° from the normal to the ab plane, with a harmonic mean of 21.0. Their density-of-states mass, that of one band with both spins which would hold as many carriers as all their valleys do, is 13.3 mₑ. At the edge's own wavevector, the next band of its spin lies 0.04 eV lower. Among the states within 0.1 eV of the edge, that vertical distance falls to zero. The other spin's edge lies about 2.48 eV lower.", "The remaining notes are on the crystal's structure and ground state.", "The magnetic order is undecided, since the lowest states are too close to rank with confidence.", "The gap depends on the order: in r²SCAN+U and on the same k-points, another state, with opposed spins and no net moment, has a gap that is 0.09 eV wider."], "on_the_method": {"known_error": "We have no test on magnets or on bands as narrow as its electrons' and holes', whose masses depend strongly on the functional and the U, and whose real carriers often hop as small polarons."}}, "run_times": {"this_property": ["r²SCAN+U single point with band energies, 6 runs (44 atoms, 72 k-points, spin-polarised): from 50 s (bands at 1 k-point) to 4.9 min (bands at 320 k-points) on 16 vCPUs, summing to 15 min.", "BoltzTraP2, band interpolation and Boltzmann transport (44 atoms, 12 bands, 238 irreducible k-points): 6 s on 4 vCPUs (AMD EPYC).", "Together these used 4.0 vCPU-hours."]}}